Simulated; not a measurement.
{"formula": "Cr5Te4Se4", "space_group": "C2/m", "property": "band gap", "method": {"name": "HSE06, without phonons or spin–orbit coupling", "program": "dft", "known_error": "In our tests HSE06 left no gap in two magnets that are measured to have one of about 1 eV or more."}, "notes": ["The calculation keeps the crystal's symmetry, so it could miss a gap that needs orbitals or charges to order, or atoms to pair.", "The remaining notes are on the crystal's structure and ground state.", "Without a U, r²SCAN can turn an insulating sulfide or selenide with moments into a metal, as r²SCAN did GaV₄S₈ in our tests, though most such metals had no gap in HSE06 either.", "r²SCAN can give a metal moments that are too large, or that the real one lacks, and can choose the wrong order.", "r²SCAN's large moments on Cr made several metals' volumes over 5% too large in our tests."], "caution": "The crystal's structure or ground state is in some doubt; see the notes after the results.", "structure": {"cell": {"a": 12.13, "b": 7.408, "c": 8.819, "beta": 131.28}, "sites": [["Cr", "2a", 0, 0, 0], ["Cr", "4h", 0, 0.2268, 0.5], ["Cr", "4i", 0.2611, 0, 0.996], ["Te", "4i", 0.2235, 0, 0.6635], ["Te", "4i", 0.2966, 0, 0.3396], ["Se", "8j", 0.0581, 0.2355, 0.8402]], "relaxed_in": "r²SCAN", "starting_structure": "a calculated one from the Open Quantum Materials Database"}, "values": {"band_gap_eV": 0.0}, "ground_state": {"method": "r²SCAN", "program": "dft", "energy_above_hull_meV_per_atom": 31, "band_gap_eV": 0.0, "band_gap_with_spin_orbit_eV": 0.0, "magnetic_order": "ferromagnetic"}, "notes_on_the_results": {"notes": ["Neither spin has a gap at the Fermi level in HSE06.", "The remaining notes are on the crystal's structure and ground state.", "Another structure of this formula, one from OQMD in space group C2/m too but with its atoms arranged differently, lies 6 meV per atom below the crystal."]}, "run_times": {"this_property": ["HSE06 single point with band energies (13 atoms, 63 k-points, bands at 9 k-points, spin-polarised): 74 s on 16 vCPUs (AMD EPYC).", "HSE06 single point with band energies (13 atoms, 63 k-points, bands at 9 k-points, spin-polarised): 2.2 min on 32 vCPUs (Intel Xeon).", "PBEsol+U single point, 6 runs (13 atoms, 2×2×2 k-mesh, spin-polarised): 9 to 14 s each on 4 vCPUs (Intel Xeon), summing to 73 s.", "PBEsol+U search for the lowest filling of the orbitals (13 atoms, 2×2×2 k-mesh, spin-polarised, light settings): 20 s on 4 vCPUs (Intel Xeon).", "Together these used 95 vCPU-minutes."]}}